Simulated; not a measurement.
{"formula": "C20H14Br2", "space_group": "P2_1/c", "property": "relaxed structure and formation energy", "method": {"name": "r²SCAN+rVV10", "program": "dft", "known_error": "On molecular and organic crystals with hydrogen in our tests, none with a Hubbard U, it put 14 formation energies 0.1 eV per atom below their measured enthalpies, and made volumes 5% too small, on average. Its competing phases and elements may have used any of our builds. Put on one zero, their energies agreed within 0.13 meV per atom in nine of ten, but about one magnetic run in fifty ended in another state."}, "notes": ["The hull is built from a list of measured and predicted phases of these elements, in the same method. Most of those were relaxed by a learned potential and then loosely by DFT, which in a few left the potential's cell as it was.", "The formation energy leaves out zero-point energy, which matters with so much hydrogen.", "The cohesive energy is relative to free atoms, and not to free molecules.", "An organic compound can lie far above the hull and still keep, since its bonds change only over high barriers.", "The groups are judged by their atoms' distances, and leave out bonds to metals.", "A label such as C1 counts that element's sites, in the structure's order.", "The formation energy is relative to graphite, H₂ molecules and solid Br₂.", "Our list of phases has no other structure of this formula, so none was compared.", "In a crystal of molecules, the gap in r²SCAN+rVV10 was typically 35 to 45% narrower than by G₀W₀ in our tests."], "structure": {"cell": {"a": 4.714, "b": 20.944, "c": 8.691, "beta": 121.98}, "sites": [["C", "4e", 0.014, 0.0786, 0.3944], ["C", "4e", 0.0715, 0.0266, 0.32], ["C", "4e", 0.1856, 0.5847, 0.6524], ["C", "4e", 0.2158, 0.1517, 0.6548], ["C", "4e", 0.2359, 0.6375, 0.5749], ["C", "4e", 0.2671, 0.0982, 0.5736], ["C", "4e", 0.3061, 0.6152, 0.2089], ["C", "4e", 0.3732, 0.5091, 0.9117], ["C", "4e", 0.4271, 0.5636, 0.8286], ["C", "4e", 0.4616, 0.1706, 0.8258], ["H", "4e", -0.017, 0.178, 0.5824], ["H", "4e", 0.0497, 0.0596, 0.9261], ["H", "4e", 0.0444, 0.6531, 0.4403], ["H", "4e", 0.1247, 0.5126, 0.3154], ["H", "4e", 0.263, 0.6649, 0.2291], ["H", "4e", 0.4395, 0.616, 0.1375], ["H", "4e", 0.4696, 0.5938, 0.342], ["Br", "4e", 0.3864, 0.2431, 0.9313]], "relaxed_in": "r²SCAN+rVV10", "before_relaxation": {"source": "a measured one from the Crystallography Open Database", "space_group": "P2_1/c", "cell": {"a": 4.828, "b": 20.915, "c": 8.866, "beta": 122.94}, "sites": [["C", "4e", 0.0139, 0.0774, 0.3901], ["C", "4e", 0.0731, 0.0256, 0.3203], ["C", "4e", 0.1895, 0.587, 0.6587], ["C", "4e", 0.2143, 0.1518, 0.6475], ["C", "4e", 0.2422, 0.6394, 0.5848], ["C", "4e", 0.2664, 0.0984, 0.5687], ["C", "4e", 0.307, 0.6134, 0.215], ["C", "4e", 0.3747, 0.5097, 0.9129], ["C", "4e", 0.4305, 0.5647, 0.8335], ["C", "4e", 0.4569, 0.1716, 0.8162], ["H", "4e", 0.0103, 0.1742, 0.5833], ["H", "4e", 0.0146, 0.0649, 0.9092], ["H", "4e", 0.0763, 0.6537, 0.4679], ["H", "4e", 0.0954, 0.5119, 0.2968], ["H", "4e", 0.2639, 0.6575, 0.2335], ["H", "4e", 0.4153, 0.6133, 0.1482], ["H", "4e", 0.451, 0.5926, 0.3318], ["Br", "4e", 0.3809, 0.2438, 0.9194]]}}, "values": {"formation_energy_eV_per_atom": -0.012, "energy_above_hull_meV_per_atom": 124, "cohesive_energy_eV_per_atom": 5.29, "band_gap_eV": 2.55, "gap_is_direct": true, "least_direct_gap_eV": 2.55, "density_g_per_cm3": 1.89, "volume_Å3_per_atom": 10.11, "magnetic_order": "none", "covalent_groups_of_non_metals_per_formula_unit": {"C20H14Br2": 1}, "dimensions_of_bonding": 0, "is_polar": false, "nearest_neighbours_Å": {"C–H": 1.08, "C–C": 1.37, "C–Br": 1.9}, "neighbours": {"C1, C6, C8 and C9": "3 C at 1.37 to 1.49 Å", "C2, C3, C4 and C5": "1 H at 1.08 Å and 2 C at 1.37 to 1.42 Å (C–C–C 119 to 123°)", "C7": "3 H at 1.09 Å and 1 C at 1.49 Å", "C10": "2 C at 1.37 and 1.40 Å (122° apart) and 1 Br at 1.90 Å", "H1, H2, H3, H4, H5, H6 and H7": "1 C at 1.08 to 1.09 Å", "Br": "1 C at 1.90 Å"}, "lowest_mixture_of_other_formulas": [{"formula": "C", "share_of_atoms": 0.472}, {"formula": "CH4", "space_group": "I-43m", "share_of_atoms": 0.417, "formation_energy_eV_per_atom": -0.258, "structure_is_from": "the Materials Project"}, {"formula": "HBr", "space_group": "Cmc2_1", "share_of_atoms": 0.111, "formation_energy_eV_per_atom": -0.264, "structure_is_from": "the Materials Project"}], "energy_above_that_mixture_meV_per_atom": 124}, "measured": ["Measured at 100 K: a = 4.828 Å, b = 20.915 Å, c = 8.866 Å and β = 122.94° (Isobe et al., Organic letters, 2009; COD 1504143). The relaxed volume is 3.1% smaller. In the measured cell, the relaxed fractional coordinates put every atom but H within 0.10 Å of its measured place, and every H within 0.21 Å. A measured place of H is often rough, above all where it was found with X-rays, which hardly see H and put it too near the atom that it is bonded to."], "notes_on_the_results": {"notes": ["DFT reaches this structure both by itself and after a learned potential has taken the relaxation's first steps. No distortion of lower symmetry was looked for, except any that an order of spins or orbitals brings, so the crystal may be unstable against one.", "The strongest bonds, judged by their lengths, form separate C₂₀H₁₄Br₂ groups, and the shortest contact between those is H–H at 2.21 Å. Between atoms other than H it is C–Br at 3.31 Å.", "No moments survive from a start with parallel spins.", "The band gap is direct, at the zone-boundary point k = (0.5, 0.5, −0.5). The valence bands are as high at a point near k = (0.49, 0, −0.41), to within 0.01 eV. Here k is in the reciprocal axes of the conventional cell."]}, "run_times": {"relaxation_and_ground_state": ["The learned potential PET-MAD, first guess at the structure, which DFT may not use (72 atoms): 58 s on 4 vCPUs (AMD EPYC).", "r²SCAN+rVV10 single point, 2 runs (72 atoms, spin-polarised): 11 s (18 k-points) and 20 s (12 k-points) on 16 vCPUs.", "r²SCAN+rVV10 relaxation, 5 runs (72 atoms): from 10 s (18 k-points, 2 steps) to 65 s (12 k-points, 15 steps) on 16 vCPUs, summing to 2.8 min.", "r²SCAN+rVV10 single point with band energies, 3 runs (72 atoms, 18 k-points): from 18 s (bands at 41 k-points) to 55 s (bands at 52 k-points) on 16 vCPUs, summing to 1.7 min.", "Together these used 84 vCPU-minutes."]}}